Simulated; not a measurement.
{"series": "on several surfaces: GeBr₄ binds at X–H and loses Br as HBr", "what_changes": "the surface", "about": "These values are gathered from the members' own records, and the series may have further members that aren't given here. A pair of members is compared in the methods that have both. The methods disagree on it if two put it in opposite orders, each by more than any stated margin, and it's otherwise too close to tell if one is within that margin. Signs are counted likewise. A percentage is null where the mean size is within the margin. Agreement between methods doesn't show that they're right.", "quantities": [{"quantity": "the barrier from the lowest earlier minimum on the surface to the saddle, in eV", "methods_and_checks": [{"for": ["Si(100)-(2×1), with one H on each dimer atom"], "about": "Plane-wave PAW DFT on slabs in VASP 6.6.1, with no zero-point terms. A learned potential proposed the structures, r²SCAN+rVV10 converged them, and any other method is a single point on those. This sort of step hasn't been checked against measurements. Where 17 of our saddles' energies from the gas were set against experiments, mostly for small molecules on silicon and metals, r²SCAN+rVV10 was off by 0.38 eV on average (70% of their mean size), and too low in 16. On the same structures the error was 0.30 eV (55%) in rev-vdW-DF2, 0.28 eV (51%) in RPBE. These checks, and any counts of repeated searches, are from calculations in our DFT code, another code. On our DFT code's structures for 81 cases, VASP's barriers and energies differed from that code's by a mean 0.016 eV in r²SCAN+rVV10 (1.4% of their mean size), by 0.009 eV or less in HSE06-D3(BJ) and RPBE (under 1%), and by 0.031 eV in rev-vdW-DF2 (3%). In the 38 quickest of 64 cases that were repeated whole, r²SCAN+rVV10's values differed by a median 0.013 eV (1%). But three of those searches ended with another path or site, and had values up to fourfold, or 1.5 eV, apart. RPBE has no dispersion term, so can put a state that dispersion binds, as it does a large adsorbed molecule, far too high. The methods' agreement is therefore also counted without it. A value “on a cluster” is a hybrid's on the slab, corrected to the named method on a cluster that is cut from it, and so isn't independent of that hybrid's."}, {"for": ["hydroxylated monoclinic HfO₂(-111), with 2.3 terminal OH and 2.3 bridging OH per nm²", "hydroxylated α-Al₂O₃(0001), with 15.3 bridging OH per nm²", "β-Si₃N₄(0001) with 6.0 NH₂ and 6.0 NH per nm²"], "about": "Plane-wave PAW DFT on slabs in VASP 6.6.1, with no zero-point terms. A learned potential proposed the structures, r²SCAN+rVV10 converged them, and any other method is a single point on those. This sort of step missed our check against measurements. Against 4 measured apparent activation energies, of silanes with silica's OH and of water with Al–CH₃, with zero-point terms added, r²SCAN+rVV10 was off by 0.27 eV on average (31% of their mean size), and too low in 2. On the same structures the error was 0.26 eV (30%) in HSE06-D3(BJ), 0.28 eV (33%) in rev-vdW-DF2, 0.48 eV (56%) in RPBE. Of 5 differences over 0.3 eV between those cases, r²SCAN+rVV10 had the right sign in 3, and was off by 0.45 eV (55%) on average. One reference was measured in supercritical CO₂, and one is our slope through two measured rates. No barrier of a metal precursor, or on a nitride, was checked. As a rough test of energies, one molecule's ligand exchanges in r²SCAN+rVV10 released this share of a whole cycle's measured heat, which includes the film's condensation: 72% for Al₂O₃. These checks, and any counts of repeated searches, are from calculations in our DFT code, another code. On our DFT code's structures for 81 cases, VASP's barriers and energies differed from that code's by a mean 0.016 eV in r²SCAN+rVV10 (1.4% of their mean size), by 0.009 eV or less in HSE06-D3(BJ) and RPBE (under 1%), and by 0.031 eV in rev-vdW-DF2 (3%). In the 38 quickest of 64 cases that were repeated whole, r²SCAN+rVV10's values differed by a median 0.013 eV (1%). But three of those searches ended with another path or site, and had values up to fourfold, or 1.5 eV, apart. RPBE has no dispersion term, so can put a state that dispersion binds, as it does a large adsorbed molecule, far too high. The methods' agreement is therefore also counted without it."}, {"for": ["α-cristobalite SiO₂(101) with 4.9 single silanols per nm²"], "about": "Plane-wave PAW DFT on slabs in VASP 6.6.1, with no zero-point terms. A learned potential proposed the structures, r²SCAN+rVV10 converged them, and any other method is a single point on those. This sort of step missed our check against measurements. Against 4 measured apparent activation energies, of silanes with silica's OH and of water with Al–CH₃, with zero-point terms added, r²SCAN+rVV10 was off by 0.27 eV on average (31% of their mean size), and too low in 2. On the same structures the error was 0.26 eV (30%) in HSE06-D3(BJ), 0.28 eV (33%) in rev-vdW-DF2, 0.48 eV (56%) in RPBE. Of 5 differences over 0.3 eV between those cases, r²SCAN+rVV10 had the right sign in 3, and was off by 0.45 eV (55%) on average. One reference was measured in supercritical CO₂, and one is our slope through two measured rates. No barrier of a metal precursor, or on a nitride, was checked. As a rough test of energies, one molecule's ligand exchanges in r²SCAN+rVV10 released this share of a whole cycle's measured heat, which includes the film's condensation: 72% for Al₂O₃. These checks, and any counts of repeated searches, are from calculations in our DFT code, another code. On our DFT code's structures for 81 cases, VASP's barriers and energies differed from that code's by a mean 0.016 eV in r²SCAN+rVV10 (1.4% of their mean size), by 0.009 eV or less in HSE06-D3(BJ) and RPBE (under 1%), and by 0.031 eV in rev-vdW-DF2 (3%). In the 38 quickest of 64 cases that were repeated whole, r²SCAN+rVV10's values differed by a median 0.013 eV (1%). But three of those searches ended with another path or site, and had values up to fourfold, or 1.5 eV, apart. RPBE has no dispersion term, so can put a state that dispersion binds, as it does a large adsorbed molecule, far too high. The methods' agreement is therefore also counted without it. A value “on a cluster” is a hybrid's on the slab, corrected to the named method on a cluster that is cut from it, and so isn't independent of that hybrid's."}], "members": [{"member": "Si(100)-(2×1), with one H on each dimer atom", "r²SCAN+rVV10": 1.58, "HSE06-D3(BJ)": 1.53, "rev-vdW-DF2": 1.37, "RPBE": 2.01, "ωB97M-V on a cluster": 1.75}, {"member": "hydroxylated monoclinic HfO₂(-111), with 2.3 terminal OH and 2.3 bridging OH per nm²", "note": "Its own record lists a doubt. Its barrier is out of a deeper well, in which a ligand has passed to the surface.", "r²SCAN+rVV10": 0.8, "HSE06-D3(BJ)": 0.82, "rev-vdW-DF2": 0.71, "RPBE": 0.57}, {"member": "hydroxylated α-Al₂O₃(0001), with 15.3 bridging OH per nm²", "note": "Only a part of the step has a saddle."}, {"member": "α-cristobalite SiO₂(101) with 4.9 single silanols per nm²", "r²SCAN+rVV10": 0.94, "CCSD(T) on a cluster": 1.09, "HSE06-D3(BJ)": 1.0, "rev-vdW-DF2": 0.93, "RPBE": 1.1, "ωB97M-V on a cluster": 1.02}, {"member": "β-Si₃N₄(0001) with 6.0 NH₂ and 6.0 NH per nm²", "note": "Only a later part of the step has a saddle."}], "agreement": {"margin": 0.03, "all methods but RPBE and ωB97M-V on a cluster and CCSD(T) on a cluster": {"on_each_member's_sign": {"agree": 3, "disagree": 0}, "on_each_pair's_order": {"agree": 3, "disagree": 0}}, "all methods": {"on_each_member's_sign": {"agree": 3, "disagree": 0}, "on_each_pair's_order": {"agree": 3, "disagree": 0}}, "HSE06-D3(BJ) against r²SCAN+rVV10": {"on_each_member's_sign": {"agree": 3, "disagree": 0}, "on_each_pair's_order": {"agree": 3, "disagree": 0}, "mean_difference": 0.01, "mean_absolute_difference_as_percent_of_the_mean_size": 3.9, "mean_absolute_difference_in_changes_between_members_as_percent_of_their_mean_size": 14.1}, "rev-vdW-DF2 against r²SCAN+rVV10": {"on_each_member's_sign": {"agree": 3, "disagree": 0}, "on_each_pair's_order": {"agree": 3, "disagree": 0}, "mean_difference": -0.103, "mean_absolute_difference_as_percent_of_the_mean_size": 9.3, "mean_absolute_difference_in_changes_between_members_as_percent_of_their_mean_size": 25.6}, "RPBE against r²SCAN+rVV10": {"on_each_member's_sign": {"agree": 3, "disagree": 0}, "on_each_pair's_order": {"agree": 3, "disagree": 0}, "mean_difference": 0.12, "mean_absolute_difference_as_percent_of_the_mean_size": 24.7, "mean_absolute_difference_in_changes_between_members_as_percent_of_their_mean_size": 84.6}, "ωB97M-V on a cluster against r²SCAN+rVV10": {"on_each_member's_sign": {"agree": 2, "disagree": 0}, "on_each_pair's_order": {"agree": 1, "disagree": 0}, "mean_difference": 0.125, "mean_absolute_difference_as_percent_of_the_mean_size": 9.9, "mean_absolute_difference_in_changes_between_members_as_percent_of_their_mean_size": 14.1}}}, {"quantity": "the largest rise on the whole way from the reactants to the products, any desorption included, in eV", "methods_and_checks": [{"for": ["Si(100)-(2×1), with one H on each dimer atom"], "about": "Plane-wave PAW DFT on slabs in VASP 6.6.1, with no zero-point terms. A learned potential proposed the structures, r²SCAN+rVV10 converged them, and any other method is a single point on those. This sort of step hasn't been checked against measurements. Where 17 of our saddles' energies from the gas were set against experiments, mostly for small molecules on silicon and metals, r²SCAN+rVV10 was off by 0.38 eV on average (70% of their mean size), and too low in 16. On the same structures the error was 0.30 eV (55%) in rev-vdW-DF2, 0.28 eV (51%) in RPBE. These checks, and any counts of repeated searches, are from calculations in our DFT code, another code. On our DFT code's structures for 81 cases, VASP's barriers and energies differed from that code's by a mean 0.016 eV in r²SCAN+rVV10 (1.4% of their mean size), by 0.009 eV or less in HSE06-D3(BJ) and RPBE (under 1%), and by 0.031 eV in rev-vdW-DF2 (3%). In the 38 quickest of 64 cases that were repeated whole, r²SCAN+rVV10's values differed by a median 0.013 eV (1%). But three of those searches ended with another path or site, and had values up to fourfold, or 1.5 eV, apart. RPBE has no dispersion term, so can put a state that dispersion binds, as it does a large adsorbed molecule, far too high. The methods' agreement is therefore also counted without it. A value “on a cluster” is a hybrid's on the slab, corrected to the named method on a cluster that is cut from it, and so isn't independent of that hybrid's."}, {"for": ["hydroxylated monoclinic HfO₂(-111), with 2.3 terminal OH and 2.3 bridging OH per nm²", "hydroxylated α-Al₂O₃(0001), with 15.3 bridging OH per nm²", "β-Si₃N₄(0001) with 6.0 NH₂ and 6.0 NH per nm²"], "about": "Plane-wave PAW DFT on slabs in VASP 6.6.1, with no zero-point terms. A learned potential proposed the structures, r²SCAN+rVV10 converged them, and any other method is a single point on those. This sort of step missed our check against measurements. Against 4 measured apparent activation energies, of silanes with silica's OH and of water with Al–CH₃, with zero-point terms added, r²SCAN+rVV10 was off by 0.27 eV on average (31% of their mean size), and too low in 2. On the same structures the error was 0.26 eV (30%) in HSE06-D3(BJ), 0.28 eV (33%) in rev-vdW-DF2, 0.48 eV (56%) in RPBE. Of 5 differences over 0.3 eV between those cases, r²SCAN+rVV10 had the right sign in 3, and was off by 0.45 eV (55%) on average. One reference was measured in supercritical CO₂, and one is our slope through two measured rates. No barrier of a metal precursor, or on a nitride, was checked. As a rough test of energies, one molecule's ligand exchanges in r²SCAN+rVV10 released this share of a whole cycle's measured heat, which includes the film's condensation: 72% for Al₂O₃. These checks, and any counts of repeated searches, are from calculations in our DFT code, another code. On our DFT code's structures for 81 cases, VASP's barriers and energies differed from that code's by a mean 0.016 eV in r²SCAN+rVV10 (1.4% of their mean size), by 0.009 eV or less in HSE06-D3(BJ) and RPBE (under 1%), and by 0.031 eV in rev-vdW-DF2 (3%). In the 38 quickest of 64 cases that were repeated whole, r²SCAN+rVV10's values differed by a median 0.013 eV (1%). But three of those searches ended with another path or site, and had values up to fourfold, or 1.5 eV, apart. RPBE has no dispersion term, so can put a state that dispersion binds, as it does a large adsorbed molecule, far too high. The methods' agreement is therefore also counted without it."}, {"for": ["α-cristobalite SiO₂(101) with 4.9 single silanols per nm²"], "about": "Plane-wave PAW DFT on slabs in VASP 6.6.1, with no zero-point terms. A learned potential proposed the structures, r²SCAN+rVV10 converged them, and any other method is a single point on those. This sort of step missed our check against measurements. Against 4 measured apparent activation energies, of silanes with silica's OH and of water with Al–CH₃, with zero-point terms added, r²SCAN+rVV10 was off by 0.27 eV on average (31% of their mean size), and too low in 2. On the same structures the error was 0.26 eV (30%) in HSE06-D3(BJ), 0.28 eV (33%) in rev-vdW-DF2, 0.48 eV (56%) in RPBE. Of 5 differences over 0.3 eV between those cases, r²SCAN+rVV10 had the right sign in 3, and was off by 0.45 eV (55%) on average. One reference was measured in supercritical CO₂, and one is our slope through two measured rates. No barrier of a metal precursor, or on a nitride, was checked. As a rough test of energies, one molecule's ligand exchanges in r²SCAN+rVV10 released this share of a whole cycle's measured heat, which includes the film's condensation: 72% for Al₂O₃. These checks, and any counts of repeated searches, are from calculations in our DFT code, another code. On our DFT code's structures for 81 cases, VASP's barriers and energies differed from that code's by a mean 0.016 eV in r²SCAN+rVV10 (1.4% of their mean size), by 0.009 eV or less in HSE06-D3(BJ) and RPBE (under 1%), and by 0.031 eV in rev-vdW-DF2 (3%). In the 38 quickest of 64 cases that were repeated whole, r²SCAN+rVV10's values differed by a median 0.013 eV (1%). But three of those searches ended with another path or site, and had values up to fourfold, or 1.5 eV, apart. RPBE has no dispersion term, so can put a state that dispersion binds, as it does a large adsorbed molecule, far too high. The methods' agreement is therefore also counted without it. A value “on a cluster” is a hybrid's on the slab, corrected to the named method on a cluster that is cut from it, and so isn't independent of that hybrid's."}], "members": [{"member": "Si(100)-(2×1), with one H on each dimer atom", "r²SCAN+rVV10": 1.58, "HSE06-D3(BJ)": 1.53, "rev-vdW-DF2": 1.37, "RPBE": 2.38, "ωB97M-V on a cluster": 1.75}, {"member": "hydroxylated monoclinic HfO₂(-111), with 2.3 terminal OH and 2.3 bridging OH per nm²", "note": "Its own record lists a doubt. Its barrier is out of a deeper well, in which a ligand has passed to the surface.", "r²SCAN+rVV10": 1.31, "HSE06-D3(BJ)": 1.38, "rev-vdW-DF2": 1.16, "RPBE": 0.81}, {"member": "hydroxylated α-Al₂O₃(0001), with 15.3 bridging OH per nm²", "note": "Its own record lists a doubt. Its largest rise ends at a product far above its lowest.", "r²SCAN+rVV10": 0.88, "HSE06-D3(BJ)": 0.87, "rev-vdW-DF2": 0.88, "RPBE": 1.63}, {"member": "α-cristobalite SiO₂(101) with 4.9 single silanols per nm²", "r²SCAN+rVV10": 0.94, "CCSD(T) on a cluster": 1.09, "HSE06-D3(BJ)": 1.0, "rev-vdW-DF2": 0.93, "RPBE": 1.41, "ωB97M-V on a cluster": 1.02}, {"member": "β-Si₃N₄(0001) with 6.0 NH₂ and 6.0 NH per nm²", "note": "Only a later part of the step has a saddle."}], "agreement": {"margin": 0.03, "all methods but RPBE and ωB97M-V on a cluster and CCSD(T) on a cluster": {"on_each_member's_sign": {"agree": 4, "disagree": 0}, "on_each_pair's_order": {"agree": 6, "disagree": 0}}, "all methods": {"on_each_member's_sign": {"agree": 4, "disagree": 0}, "on_each_pair's_order": {"agree": 3, "disagree": 3}}, "HSE06-D3(BJ) against r²SCAN+rVV10": {"on_each_member's_sign": {"agree": 4, "disagree": 0}, "on_each_pair's_order": {"agree": 6, "disagree": 0}, "mean_difference": 0.0175, "mean_absolute_difference_as_percent_of_the_mean_size": 4.0, "mean_absolute_difference_in_changes_between_members_as_percent_of_their_mean_size": 17.4}, "rev-vdW-DF2 against r²SCAN+rVV10": {"on_each_member's_sign": {"agree": 4, "disagree": 0}, "on_each_pair's_order": {"agree": 6, "disagree": 0}, "mean_difference": -0.0925, "mean_absolute_difference_as_percent_of_the_mean_size": 7.9, "mean_absolute_difference_in_changes_between_members_as_percent_of_their_mean_size": 31.2}, "RPBE against r²SCAN+rVV10": {"on_each_member's_sign": {"agree": 4, "disagree": 0}, "on_each_pair's_order": {"agree": 3, "disagree": 3}, "mean_difference": 0.38, "mean_absolute_difference_as_percent_of_the_mean_size": 53.5, "mean_absolute_difference_in_changes_between_members_as_percent_of_their_mean_size": 169.2}, "ωB97M-V on a cluster against r²SCAN+rVV10": {"on_each_member's_sign": {"agree": 2, "disagree": 0}, "on_each_pair's_order": {"agree": 1, "disagree": 0}, "mean_difference": 0.125, "mean_absolute_difference_as_percent_of_the_mean_size": 9.9, "mean_absolute_difference_in_changes_between_members_as_percent_of_their_mean_size": 14.1}}}, {"quantity": "the saddle's energy from the gas, in eV", "methods_and_checks": [{"for": ["Si(100)-(2×1), with one H on each dimer atom"], "about": "Plane-wave PAW DFT on slabs in VASP 6.6.1, with no zero-point terms. A learned potential proposed the structures, r²SCAN+rVV10 converged them, and any other method is a single point on those. This sort of step hasn't been checked against measurements. Where 17 of our saddles' energies from the gas were set against experiments, mostly for small molecules on silicon and metals, r²SCAN+rVV10 was off by 0.38 eV on average (70% of their mean size), and too low in 16. On the same structures the error was 0.30 eV (55%) in rev-vdW-DF2, 0.28 eV (51%) in RPBE. These checks, and any counts of repeated searches, are from calculations in our DFT code, another code. On our DFT code's structures for 81 cases, VASP's barriers and energies differed from that code's by a mean 0.016 eV in r²SCAN+rVV10 (1.4% of their mean size), by 0.009 eV or less in HSE06-D3(BJ) and RPBE (under 1%), and by 0.031 eV in rev-vdW-DF2 (3%). In the 38 quickest of 64 cases that were repeated whole, r²SCAN+rVV10's values differed by a median 0.013 eV (1%). But three of those searches ended with another path or site, and had values up to fourfold, or 1.5 eV, apart. RPBE has no dispersion term, so can put a state that dispersion binds, as it does a large adsorbed molecule, far too high. The methods' agreement is therefore also counted without it. A value “on a cluster” is a hybrid's on the slab, corrected to the named method on a cluster that is cut from it, and so isn't independent of that hybrid's."}, {"for": ["hydroxylated monoclinic HfO₂(-111), with 2.3 terminal OH and 2.3 bridging OH per nm²", "hydroxylated α-Al₂O₃(0001), with 15.3 bridging OH per nm²", "β-Si₃N₄(0001) with 6.0 NH₂ and 6.0 NH per nm²"], "about": "Plane-wave PAW DFT on slabs in VASP 6.6.1, with no zero-point terms. A learned potential proposed the structures, r²SCAN+rVV10 converged them, and any other method is a single point on those. This sort of step missed our check against measurements. Against 4 measured apparent activation energies, of silanes with silica's OH and of water with Al–CH₃, with zero-point terms added, r²SCAN+rVV10 was off by 0.27 eV on average (31% of their mean size), and too low in 2. On the same structures the error was 0.26 eV (30%) in HSE06-D3(BJ), 0.28 eV (33%) in rev-vdW-DF2, 0.48 eV (56%) in RPBE. Of 5 differences over 0.3 eV between those cases, r²SCAN+rVV10 had the right sign in 3, and was off by 0.45 eV (55%) on average. One reference was measured in supercritical CO₂, and one is our slope through two measured rates. No barrier of a metal precursor, or on a nitride, was checked. As a rough test of energies, one molecule's ligand exchanges in r²SCAN+rVV10 released this share of a whole cycle's measured heat, which includes the film's condensation: 72% for Al₂O₃. These checks, and any counts of repeated searches, are from calculations in our DFT code, another code. On our DFT code's structures for 81 cases, VASP's barriers and energies differed from that code's by a mean 0.016 eV in r²SCAN+rVV10 (1.4% of their mean size), by 0.009 eV or less in HSE06-D3(BJ) and RPBE (under 1%), and by 0.031 eV in rev-vdW-DF2 (3%). In the 38 quickest of 64 cases that were repeated whole, r²SCAN+rVV10's values differed by a median 0.013 eV (1%). But three of those searches ended with another path or site, and had values up to fourfold, or 1.5 eV, apart. RPBE has no dispersion term, so can put a state that dispersion binds, as it does a large adsorbed molecule, far too high. The methods' agreement is therefore also counted without it."}, {"for": ["α-cristobalite SiO₂(101) with 4.9 single silanols per nm²"], "about": "Plane-wave PAW DFT on slabs in VASP 6.6.1, with no zero-point terms. A learned potential proposed the structures, r²SCAN+rVV10 converged them, and any other method is a single point on those. This sort of step missed our check against measurements. Against 4 measured apparent activation energies, of silanes with silica's OH and of water with Al–CH₃, with zero-point terms added, r²SCAN+rVV10 was off by 0.27 eV on average (31% of their mean size), and too low in 2. On the same structures the error was 0.26 eV (30%) in HSE06-D3(BJ), 0.28 eV (33%) in rev-vdW-DF2, 0.48 eV (56%) in RPBE. Of 5 differences over 0.3 eV between those cases, r²SCAN+rVV10 had the right sign in 3, and was off by 0.45 eV (55%) on average. One reference was measured in supercritical CO₂, and one is our slope through two measured rates. No barrier of a metal precursor, or on a nitride, was checked. As a rough test of energies, one molecule's ligand exchanges in r²SCAN+rVV10 released this share of a whole cycle's measured heat, which includes the film's condensation: 72% for Al₂O₃. These checks, and any counts of repeated searches, are from calculations in our DFT code, another code. On our DFT code's structures for 81 cases, VASP's barriers and energies differed from that code's by a mean 0.016 eV in r²SCAN+rVV10 (1.4% of their mean size), by 0.009 eV or less in HSE06-D3(BJ) and RPBE (under 1%), and by 0.031 eV in rev-vdW-DF2 (3%). In the 38 quickest of 64 cases that were repeated whole, r²SCAN+rVV10's values differed by a median 0.013 eV (1%). But three of those searches ended with another path or site, and had values up to fourfold, or 1.5 eV, apart. RPBE has no dispersion term, so can put a state that dispersion binds, as it does a large adsorbed molecule, far too high. The methods' agreement is therefore also counted without it. A value “on a cluster” is a hybrid's on the slab, corrected to the named method on a cluster that is cut from it, and so isn't independent of that hybrid's."}], "members": [{"member": "Si(100)-(2×1), with one H on each dimer atom", "r²SCAN+rVV10": 1.19, "HSE06-D3(BJ)": 0.91, "rev-vdW-DF2": 0.95, "RPBE": 2.38, "ωB97M-V on a cluster": 1.18}, {"member": "hydroxylated monoclinic HfO₂(-111), with 2.3 terminal OH and 2.3 bridging OH per nm²", "note": "Its own record lists a doubt. Its barrier is out of a deeper well, in which a ligand has passed to the surface.", "r²SCAN+rVV10": -0.56, "HSE06-D3(BJ)": -0.75, "rev-vdW-DF2": -0.45, "RPBE": 0.81}, {"member": "hydroxylated α-Al₂O₃(0001), with 15.3 bridging OH per nm²", "note": "Only a part of the step has a saddle."}, {"member": "α-cristobalite SiO₂(101) with 4.9 single silanols per nm²", "r²SCAN+rVV10": 0.42, "CCSD(T) on a cluster": 0.42, "HSE06-D3(BJ)": 0.3, "rev-vdW-DF2": 0.45, "RPBE": 1.41, "ωB97M-V on a cluster": 0.34}, {"member": "β-Si₃N₄(0001) with 6.0 NH₂ and 6.0 NH per nm²", "note": "Only a later part of the step has a saddle."}], "agreement": {"margin": 0.03, "all methods but RPBE and ωB97M-V on a cluster and CCSD(T) on a cluster": {"on_each_member's_sign": {"agree": 3, "disagree": 0}, "on_each_pair's_order": {"agree": 3, "disagree": 0}}, "all methods": {"on_each_member's_sign": {"agree": 2, "disagree": 1}, "on_each_pair's_order": {"agree": 3, "disagree": 0}}, "HSE06-D3(BJ) against r²SCAN+rVV10": {"on_each_member's_sign": {"agree": 3, "disagree": 0}, "on_each_pair's_order": {"agree": 3, "disagree": 0}, "mean_difference": -0.197, "mean_absolute_difference_as_percent_of_the_mean_size": 27.2, "mean_absolute_difference_in_changes_between_members_as_percent_of_their_mean_size": 9.1}, "rev-vdW-DF2 against r²SCAN+rVV10": {"on_each_member's_sign": {"agree": 3, "disagree": 0}, "on_each_pair's_order": {"agree": 3, "disagree": 0}, "mean_difference": -0.0333, "mean_absolute_difference_as_percent_of_the_mean_size": 17.5, "mean_absolute_difference_in_changes_between_members_as_percent_of_their_mean_size": 20.0}, "RPBE against r²SCAN+rVV10": {"on_each_member's_sign": {"agree": 2, "disagree": 1}, "on_each_pair's_order": {"agree": 3, "disagree": 0}, "mean_difference": 1.18, "mean_absolute_difference_as_percent_of_the_mean_size": 163.6, "mean_absolute_difference_in_changes_between_members_as_percent_of_their_mean_size": 21.7}, "ωB97M-V on a cluster against r²SCAN+rVV10": {"on_each_member's_sign": {"agree": 2, "disagree": 0}, "on_each_pair's_order": {"agree": 1, "disagree": 0}, "mean_difference": -0.045, "mean_absolute_difference_as_percent_of_the_mean_size": 5.6, "mean_absolute_difference_in_changes_between_members_as_percent_of_their_mean_size": 9.1}}}, {"quantity": "the adsorption energy, in eV", "methods_and_checks": [{"for": ["Si(100)-(2×1), with one H on each dimer atom"], "about": "Plane-wave PAW DFT on slabs in VASP 6.6.1, with no zero-point terms. A learned potential proposed the structures, r²SCAN+rVV10 converged them, and any other method is a single point on those. This sort of step hasn't been checked against measurements. Where 17 of our saddles' energies from the gas were set against experiments, mostly for small molecules on silicon and metals, r²SCAN+rVV10 was off by 0.38 eV on average (70% of their mean size), and too low in 16. On the same structures the error was 0.30 eV (55%) in rev-vdW-DF2, 0.28 eV (51%) in RPBE. These checks, and any counts of repeated searches, are from calculations in our DFT code, another code. On our DFT code's structures for 81 cases, VASP's barriers and energies differed from that code's by a mean 0.016 eV in r²SCAN+rVV10 (1.4% of their mean size), by 0.009 eV or less in HSE06-D3(BJ) and RPBE (under 1%), and by 0.031 eV in rev-vdW-DF2 (3%). In the 38 quickest of 64 cases that were repeated whole, r²SCAN+rVV10's values differed by a median 0.013 eV (1%). But three of those searches ended with another path or site, and had values up to fourfold, or 1.5 eV, apart. RPBE has no dispersion term, so can put a state that dispersion binds, as it does a large adsorbed molecule, far too high. The methods' agreement is therefore also counted without it. A value “on a cluster” is a hybrid's on the slab, corrected to the named method on a cluster that is cut from it, and so isn't independent of that hybrid's."}, {"for": ["hydroxylated monoclinic HfO₂(-111), with 2.3 terminal OH and 2.3 bridging OH per nm²", "hydroxylated α-Al₂O₃(0001), with 15.3 bridging OH per nm²", "β-Si₃N₄(0001) with 6.0 NH₂ and 6.0 NH per nm²"], "about": "Plane-wave PAW DFT on slabs in VASP 6.6.1, with no zero-point terms. A learned potential proposed the structures, r²SCAN+rVV10 converged them, and any other method is a single point on those. This sort of step missed our check against measurements. Against 4 measured apparent activation energies, of silanes with silica's OH and of water with Al–CH₃, with zero-point terms added, r²SCAN+rVV10 was off by 0.27 eV on average (31% of their mean size), and too low in 2. On the same structures the error was 0.26 eV (30%) in HSE06-D3(BJ), 0.28 eV (33%) in rev-vdW-DF2, 0.48 eV (56%) in RPBE. Of 5 differences over 0.3 eV between those cases, r²SCAN+rVV10 had the right sign in 3, and was off by 0.45 eV (55%) on average. One reference was measured in supercritical CO₂, and one is our slope through two measured rates. No barrier of a metal precursor, or on a nitride, was checked. As a rough test of energies, one molecule's ligand exchanges in r²SCAN+rVV10 released this share of a whole cycle's measured heat, which includes the film's condensation: 72% for Al₂O₃. These checks, and any counts of repeated searches, are from calculations in our DFT code, another code. On our DFT code's structures for 81 cases, VASP's barriers and energies differed from that code's by a mean 0.016 eV in r²SCAN+rVV10 (1.4% of their mean size), by 0.009 eV or less in HSE06-D3(BJ) and RPBE (under 1%), and by 0.031 eV in rev-vdW-DF2 (3%). In the 38 quickest of 64 cases that were repeated whole, r²SCAN+rVV10's values differed by a median 0.013 eV (1%). But three of those searches ended with another path or site, and had values up to fourfold, or 1.5 eV, apart. RPBE has no dispersion term, so can put a state that dispersion binds, as it does a large adsorbed molecule, far too high. The methods' agreement is therefore also counted without it."}, {"for": ["α-cristobalite SiO₂(101) with 4.9 single silanols per nm²"], "about": "Plane-wave PAW DFT on slabs in VASP 6.6.1, with no zero-point terms. A learned potential proposed the structures, r²SCAN+rVV10 converged them, and any other method is a single point on those. This sort of step missed our check against measurements. Against 4 measured apparent activation energies, of silanes with silica's OH and of water with Al–CH₃, with zero-point terms added, r²SCAN+rVV10 was off by 0.27 eV on average (31% of their mean size), and too low in 2. On the same structures the error was 0.26 eV (30%) in HSE06-D3(BJ), 0.28 eV (33%) in rev-vdW-DF2, 0.48 eV (56%) in RPBE. Of 5 differences over 0.3 eV between those cases, r²SCAN+rVV10 had the right sign in 3, and was off by 0.45 eV (55%) on average. One reference was measured in supercritical CO₂, and one is our slope through two measured rates. No barrier of a metal precursor, or on a nitride, was checked. As a rough test of energies, one molecule's ligand exchanges in r²SCAN+rVV10 released this share of a whole cycle's measured heat, which includes the film's condensation: 72% for Al₂O₃. These checks, and any counts of repeated searches, are from calculations in our DFT code, another code. On our DFT code's structures for 81 cases, VASP's barriers and energies differed from that code's by a mean 0.016 eV in r²SCAN+rVV10 (1.4% of their mean size), by 0.009 eV or less in HSE06-D3(BJ) and RPBE (under 1%), and by 0.031 eV in rev-vdW-DF2 (3%). In the 38 quickest of 64 cases that were repeated whole, r²SCAN+rVV10's values differed by a median 0.013 eV (1%). But three of those searches ended with another path or site, and had values up to fourfold, or 1.5 eV, apart. RPBE has no dispersion term, so can put a state that dispersion binds, as it does a large adsorbed molecule, far too high. The methods' agreement is therefore also counted without it. A value “on a cluster” is a hybrid's on the slab, corrected to the named method on a cluster that is cut from it, and so isn't independent of that hybrid's."}], "members": [{"member": "Si(100)-(2×1), with one H on each dimer atom", "r²SCAN+rVV10": -0.39, "HSE06-D3(BJ)": -0.62, "rev-vdW-DF2": -0.43, "RPBE": 0.37, "ωB97M-V on a cluster": -0.57}, {"member": "hydroxylated monoclinic HfO₂(-111), with 2.3 terminal OH and 2.3 bridging OH per nm²", "note": "Its own record lists a doubt. Its barrier is out of a deeper well, in which a ligand has passed to the surface.", "r²SCAN+rVV10": -1.21, "HSE06-D3(BJ)": -1.45, "rev-vdW-DF2": -0.98, "RPBE": 0.48}, {"member": "hydroxylated α-Al₂O₃(0001), with 15.3 bridging OH per nm²", "note": "Its own record lists a doubt. Its largest rise ends at a product far above its lowest.", "r²SCAN+rVV10": -0.55, "HSE06-D3(BJ)": -0.75, "rev-vdW-DF2": -0.52, "RPBE": 0.22}, {"member": "α-cristobalite SiO₂(101) with 4.9 single silanols per nm²", "r²SCAN+rVV10": -0.53, "CCSD(T) on a cluster": -0.67, "HSE06-D3(BJ)": -0.7, "rev-vdW-DF2": -0.48, "RPBE": 0.31, "ωB97M-V on a cluster": -0.68}, {"member": "β-Si₃N₄(0001) with 6.0 NH₂ and 6.0 NH per nm²", "note": "Its own record lists a doubt. Its path starts with one bond already parted, for which no saddle was located.", "r²SCAN+rVV10": -0.46, "HSE06-D3(BJ)": -0.6, "rev-vdW-DF2": -0.44, "RPBE": 0.23}], "agreement": {"margin": 0.03, "all methods but RPBE and ωB97M-V on a cluster and CCSD(T) on a cluster": {"on_each_member's_sign": {"agree": 5, "disagree": 0}, "on_each_pair's_order": {"agree": 8, "disagree": 0, "too_close_to_tell": 2}}, "all methods": {"on_each_member's_sign": {"agree": 0, "disagree": 5}, "on_each_pair's_order": {"agree": 2, "disagree": 5, "too_close_to_tell": 3}}, "HSE06-D3(BJ) against r²SCAN+rVV10": {"on_each_member's_sign": {"agree": 5, "disagree": 0}, "on_each_pair's_order": {"agree": 8, "disagree": 0, "too_close_to_tell": 2}, "mean_difference": -0.196, "mean_absolute_difference_as_percent_of_the_mean_size": 31.2, "mean_absolute_difference_in_changes_between_members_as_percent_of_their_mean_size": 15.0}, "rev-vdW-DF2 against r²SCAN+rVV10": {"on_each_member's_sign": {"agree": 5, "disagree": 0}, "on_each_pair's_order": {"agree": 8, "disagree": 0, "too_close_to_tell": 2}, "mean_difference": 0.058, "mean_absolute_difference_as_percent_of_the_mean_size": 11.8, "mean_absolute_difference_in_changes_between_members_as_percent_of_their_mean_size": 32.9}, "RPBE against r²SCAN+rVV10": {"on_each_member's_sign": {"agree": 0, "disagree": 5}, "on_each_pair's_order": {"agree": 3, "disagree": 5, "too_close_to_tell": 2}, "mean_difference": 0.95, "mean_absolute_difference_as_percent_of_the_mean_size": 151.3, "mean_absolute_difference_in_changes_between_members_as_percent_of_their_mean_size": 120.2}, "ωB97M-V on a cluster against r²SCAN+rVV10": {"on_each_member's_sign": {"agree": 2, "disagree": 0}, "on_each_pair's_order": {"agree": 1, "disagree": 0}, "mean_difference": -0.165, "mean_absolute_difference_as_percent_of_the_mean_size": 35.9, "mean_absolute_difference_in_changes_between_members_as_percent_of_their_mean_size": 21.4}}}, {"quantity": "the reaction energy, in eV", "methods_and_checks": [{"for": ["Si(100)-(2×1), with one H on each dimer atom"], "about": "Plane-wave PAW DFT on slabs in VASP 6.6.1, with no zero-point terms. A learned potential proposed the structures, r²SCAN+rVV10 converged them, and any other method is a single point on those. This sort of step hasn't been checked against measurements. Where 17 of our saddles' energies from the gas were set against experiments, mostly for small molecules on silicon and metals, r²SCAN+rVV10 was off by 0.38 eV on average (70% of their mean size), and too low in 16. On the same structures the error was 0.30 eV (55%) in rev-vdW-DF2, 0.28 eV (51%) in RPBE. These checks, and any counts of repeated searches, are from calculations in our DFT code, another code. On our DFT code's structures for 81 cases, VASP's barriers and energies differed from that code's by a mean 0.016 eV in r²SCAN+rVV10 (1.4% of their mean size), by 0.009 eV or less in HSE06-D3(BJ) and RPBE (under 1%), and by 0.031 eV in rev-vdW-DF2 (3%). In the 38 quickest of 64 cases that were repeated whole, r²SCAN+rVV10's values differed by a median 0.013 eV (1%). But three of those searches ended with another path or site, and had values up to fourfold, or 1.5 eV, apart. RPBE has no dispersion term, so can put a state that dispersion binds, as it does a large adsorbed molecule, far too high. The methods' agreement is therefore also counted without it. A value “on a cluster” is a hybrid's on the slab, corrected to the named method on a cluster that is cut from it, and so isn't independent of that hybrid's."}, {"for": ["hydroxylated monoclinic HfO₂(-111), with 2.3 terminal OH and 2.3 bridging OH per nm²", "hydroxylated α-Al₂O₃(0001), with 15.3 bridging OH per nm²", "β-Si₃N₄(0001) with 6.0 NH₂ and 6.0 NH per nm²"], "about": "Plane-wave PAW DFT on slabs in VASP 6.6.1, with no zero-point terms. A learned potential proposed the structures, r²SCAN+rVV10 converged them, and any other method is a single point on those. This sort of step missed our check against measurements. Against 4 measured apparent activation energies, of silanes with silica's OH and of water with Al–CH₃, with zero-point terms added, r²SCAN+rVV10 was off by 0.27 eV on average (31% of their mean size), and too low in 2. On the same structures the error was 0.26 eV (30%) in HSE06-D3(BJ), 0.28 eV (33%) in rev-vdW-DF2, 0.48 eV (56%) in RPBE. Of 5 differences over 0.3 eV between those cases, r²SCAN+rVV10 had the right sign in 3, and was off by 0.45 eV (55%) on average. One reference was measured in supercritical CO₂, and one is our slope through two measured rates. No barrier of a metal precursor, or on a nitride, was checked. As a rough test of energies, one molecule's ligand exchanges in r²SCAN+rVV10 released this share of a whole cycle's measured heat, which includes the film's condensation: 72% for Al₂O₃. These checks, and any counts of repeated searches, are from calculations in our DFT code, another code. On our DFT code's structures for 81 cases, VASP's barriers and energies differed from that code's by a mean 0.016 eV in r²SCAN+rVV10 (1.4% of their mean size), by 0.009 eV or less in HSE06-D3(BJ) and RPBE (under 1%), and by 0.031 eV in rev-vdW-DF2 (3%). In the 38 quickest of 64 cases that were repeated whole, r²SCAN+rVV10's values differed by a median 0.013 eV (1%). But three of those searches ended with another path or site, and had values up to fourfold, or 1.5 eV, apart. RPBE has no dispersion term, so can put a state that dispersion binds, as it does a large adsorbed molecule, far too high. The methods' agreement is therefore also counted without it."}, {"for": ["α-cristobalite SiO₂(101) with 4.9 single silanols per nm²"], "about": "Plane-wave PAW DFT on slabs in VASP 6.6.1, with no zero-point terms. A learned potential proposed the structures, r²SCAN+rVV10 converged them, and any other method is a single point on those. This sort of step missed our check against measurements. Against 4 measured apparent activation energies, of silanes with silica's OH and of water with Al–CH₃, with zero-point terms added, r²SCAN+rVV10 was off by 0.27 eV on average (31% of their mean size), and too low in 2. On the same structures the error was 0.26 eV (30%) in HSE06-D3(BJ), 0.28 eV (33%) in rev-vdW-DF2, 0.48 eV (56%) in RPBE. Of 5 differences over 0.3 eV between those cases, r²SCAN+rVV10 had the right sign in 3, and was off by 0.45 eV (55%) on average. One reference was measured in supercritical CO₂, and one is our slope through two measured rates. No barrier of a metal precursor, or on a nitride, was checked. As a rough test of energies, one molecule's ligand exchanges in r²SCAN+rVV10 released this share of a whole cycle's measured heat, which includes the film's condensation: 72% for Al₂O₃. These checks, and any counts of repeated searches, are from calculations in our DFT code, another code. On our DFT code's structures for 81 cases, VASP's barriers and energies differed from that code's by a mean 0.016 eV in r²SCAN+rVV10 (1.4% of their mean size), by 0.009 eV or less in HSE06-D3(BJ) and RPBE (under 1%), and by 0.031 eV in rev-vdW-DF2 (3%). In the 38 quickest of 64 cases that were repeated whole, r²SCAN+rVV10's values differed by a median 0.013 eV (1%). But three of those searches ended with another path or site, and had values up to fourfold, or 1.5 eV, apart. RPBE has no dispersion term, so can put a state that dispersion binds, as it does a large adsorbed molecule, far too high. The methods' agreement is therefore also counted without it. A value “on a cluster” is a hybrid's on the slab, corrected to the named method on a cluster that is cut from it, and so isn't independent of that hybrid's."}], "members": [{"member": "Si(100)-(2×1), with one H on each dimer atom", "r²SCAN+rVV10": -0.19, "HSE06-D3(BJ)": -0.49, "rev-vdW-DF2": -0.29, "RPBE": 0.42, "ωB97M-V on a cluster": -0.37}, {"member": "hydroxylated monoclinic HfO₂(-111), with 2.3 terminal OH and 2.3 bridging OH per nm²", "note": "Its own record lists a doubt. In RPBE another of its products lies lower. Its barrier is out of a deeper well, in which a ligand has passed to the surface.", "r²SCAN+rVV10": -0.62, "HSE06-D3(BJ)": -0.83, "rev-vdW-DF2": -0.41, "RPBE": 0.75}, {"member": "hydroxylated α-Al₂O₃(0001), with 15.3 bridging OH per nm²", "note": "Its own record lists a doubt. Its largest rise ends at a product far above its lowest.", "r²SCAN+rVV10": -0.2, "HSE06-D3(BJ)": -0.39, "rev-vdW-DF2": -0.16, "RPBE": 1.02}, {"member": "α-cristobalite SiO₂(101) with 4.9 single silanols per nm²", "note": "In RPBE another of its products lies lower.", "r²SCAN+rVV10": 0.09, "HSE06-D3(BJ)": -0.04, "rev-vdW-DF2": 0.15, "RPBE": 0.68}, {"member": "β-Si₃N₄(0001) with 6.0 NH₂ and 6.0 NH per nm²", "note": "Its own record lists a doubt.", "r²SCAN+rVV10": 0.04, "HSE06-D3(BJ)": -0.17, "rev-vdW-DF2": 0.07, "RPBE": 0.77}], "agreement": {"margin": 0.03, "all methods but RPBE and ωB97M-V on a cluster": {"on_each_member's_sign": {"agree": 3, "disagree": 2}, "on_each_pair's_order": {"agree": 9, "disagree": 0, "too_close_to_tell": 1}}, "all methods": {"on_each_member's_sign": {"agree": 0, "disagree": 5}, "on_each_pair's_order": {"agree": 3, "disagree": 5, "too_close_to_tell": 2}}, "HSE06-D3(BJ) against r²SCAN+rVV10": {"on_each_member's_sign": {"agree": 3, "disagree": 2}, "on_each_pair's_order": {"agree": 9, "disagree": 0, "too_close_to_tell": 1}, "mean_difference": -0.208, "mean_absolute_difference_as_percent_of_the_mean_size": 91.2, "mean_absolute_difference_in_changes_between_members_as_percent_of_their_mean_size": 21.7}, "rev-vdW-DF2 against r²SCAN+rVV10": {"on_each_member's_sign": {"agree": 5, "disagree": 0}, "on_each_pair's_order": {"agree": 9, "disagree": 0, "too_close_to_tell": 1}, "mean_difference": 0.048, "mean_absolute_difference_as_percent_of_the_mean_size": 38.6, "mean_absolute_difference_in_changes_between_members_as_percent_of_their_mean_size": 39.2}, "RPBE against r²SCAN+rVV10": {"on_each_member's_sign": {"agree": 2, "disagree": 3}, "on_each_pair's_order": {"agree": 3, "disagree": 5, "too_close_to_tell": 2}, "mean_difference": 0.904, "mean_absolute_difference_as_percent_of_the_mean_size": 396.5, "mean_absolute_difference_in_changes_between_members_as_percent_of_their_mean_size": 130.7}}}]}